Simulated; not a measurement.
{"formula": "CsLuFeO3", "space_group": "Cmcm", "property": "magnetic ground state among collinear orders", "method": {"name": "r²SCAN+U (U = 2.5 eV on Fe)", "program": "dft", "known_error": "On oxides and halides with a U in our tests, it told rightly whether a magnet has a net moment or is an antiferromagnet in 158 of 184, missed measured ordered moments by 0.3 μB on average, and gave an order to 10 of 11 that really have none. Its competing phases and elements may have used any of our builds. Put on one zero, their energies agreed within 0.13 meV per atom in nine of ten, but about one magnetic run in fifty ended in another state."}, "notes": ["The moments are spins alone, and a site's is that within a sphere whose radius is about 0.4 of its atom's shortest bond.", "A label such as O2 counts that element's sites, in the structure's order.", "In our tests on oxides, the gap in r²SCAN with a U missed measured ones by 0.5 eV on average, and was about as often too wide as too narrow."], "caution": "Some of these results are doubtful; see the notes after them.", "values": {"magnetic_order": "antiferromagnetic", "kind_of_order_is_decided_in_this_method": true, "net_moment_μB_per_formula_unit": 0.0, "site_moments_μB": {"Fe": [3.22, -3.22], "O2": [0.06, -0.06]}, "list_of_orders": [{"order": "the ground state's order (spins opposed in all of the Fe–Fe pairs at 3.52 Å and all at 4.63 Å)", "energy_meV_per_magnetic_atom": -37}, {"order": "spins opposed in all of the Fe–Fe pairs at 3.52 Å and half at 4.63 Å", "energy_meV_per_magnetic_atom": -34}, {"order": "spins opposed in all of the Fe–Fe pairs at 3.52 Å and none at 4.63 Å", "energy_meV_per_magnetic_atom": -31}, {"order": "spins opposed in half of the Fe–Fe pairs at 3.52 Å and all at 4.63 Å", "energy_meV_per_magnetic_atom": -23}, {"order": "parallel spins", "energy_meV_per_magnetic_atom": 0}]}, "structure": {"cell": {"a": 3.516, "b": 13.501, "c": 8.985}, "sites": [["Cs", "4c", 0, 0.2708, 0.25], ["Lu", "4a", 0, 0, 0], ["Fe", "4c", 0, 0.5398, 0.25], ["O", "4c", 0, 0.9632, 0.25], ["O", "8f", 0, 0.4001, 0.5511]], "relaxed_in": "r²SCAN+U (U = 2.5 eV on Fe)", "starting_structure": "a calculated one from the Open Quantum Materials Database"}, "ground_state": {"method": "r²SCAN+U", "program": "dft", "energy_above_hull_meV_per_atom": 180}, "notes_on_the_results": {"notes": ["By their coarse meshes of k-points, the list's energies can be several meV off.", "Started from a learned potential's guess instead, DFT relaxes the crystal into another form, with space group Cmcm and 18.13 Å³ per atom, which is 61 meV per atom lower, and which the energy above the hull doesn't count. That form is antiferromagnetic, with moments of up to 3.16 μB within atomic spheres.", "Spins are opposed in all of the Fe–Fe pairs at 3.52 Å and in all at 4.62 Å. The spins form alternating (112) layers, 2.7 Å apart.", "This is the lowest state found from 12 collinear starts. The list's distances and energies, per Fe, are from rougher runs with fewer k-points, on the structure relaxed from parallel spins. With the two compared states relaxed and with the full k-points, this state lies 38 meV per Fe below parallel spins. The list leaves out further states, from −15.7 up.", "The electrons with a U may settle in several states, and this is the lowest that a search found in this cell."]}}